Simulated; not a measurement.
{"formula": "C4H4N2O3", "space_group": "P2_1/c", "property": "relaxed structure and formation energy", "method": {"name": "r²SCAN+rVV10", "program": "dft", "known_error": "On molecular and organic crystals with hydrogen in our tests, none with a Hubbard U, it put 14 formation energies 0.1 eV per atom below their measured enthalpies, and made volumes 5% too small, on average. Its competing phases and elements may have used any of our builds. Put on one zero, their energies agreed within 0.13 meV per atom in nine of ten, but about one magnetic run in fifty ended in another state."}, "notes": ["The hull is built from a list of measured and predicted phases of these elements, in the same method. Most of those were relaxed by a learned potential and then loosely by DFT, which in a few left the potential's cell as it was.", "The formation energy leaves out zero-point energy, which matters with so much hydrogen, and in our tests those of compounds rich in N–H bonds lay 0.06 to 0.19 eV per atom below their measured enthalpies.", "The cohesive energy is relative to free atoms, and not to free molecules.", "An organic compound can lie far above the hull and still keep, since its bonds change only over high barriers.", "The groups are judged by their atoms' distances, and leave out bonds to metals.", "A label such as C1 counts that element's sites, in the structure's order.", "The formation energy is relative to graphite, H₂ molecules, O₂ molecules and N₂ molecules.", "In a crystal of molecules, the gap in r²SCAN+rVV10 was typically 35 to 45% narrower than by G₀W₀ in our tests."], "values": {"formation_energy_eV_per_atom": -0.596, "energy_above_hull_meV_per_atom": 104, "cohesive_energy_eV_per_atom": 5.08, "band_gap_eV": 4.12, "gap_is_direct": true, "least_direct_gap_eV": 4.12, "density_g_per_cm3": 1.68, "volume_Å3_per_atom": 9.75, "magnetic_order": "none", "covalent_groups_of_non_metals_per_formula_unit": {"C4H4N2O3": 1}, "dimensions_of_bonding": 0, "is_polar": false, "nearest_neighbours_Å": {"H–N": 1.02, "C–H": 1.09, "C–O": 1.22}, "neighbours": {"C1": "1 O at 1.23 Å and 2 N at 1.37 Å", "C2 and C4": "1 O at 1.22 Å, 1 N at 1.37 to 1.38 Å and 1 C at 1.49 to 1.50 Å", "C3": "2 H at 1.09 and 1.10 Å (106° apart) and 2 C at 1.49 and 1.50 Å (C–C–C 116°)", "H1 and H2": "1 N at 1.02 to 1.03 Å, facing 1 O at 1.81 Å (N–H···O 170°)", "H3 and H4": "1 C at 1.09 to 1.10 Å", "O1, O2 and O3": "1 C at 1.22 to 1.23 Å", "N1 and N2": "1 H at 1.02 to 1.03 Å and 2 C at 1.37 to 1.38 Å (C–N–C 126°)"}, "lowest_mixture_of_other_formulas": [{"formula": "C3H3O3N3", "space_group": "C2/c", "share_of_atoms": 0.462, "formation_energy_eV_per_atom": -0.711, "structure_is_from": "the Materials Project"}, {"formula": "NH4HCO3", "space_group": "Pccn", "share_of_atoms": 0.385, "formation_energy_eV_per_atom": -0.965, "structure_is_from": "the Materials Project"}, {"formula": "C", "share_of_atoms": 0.154}], "energy_above_that_mixture_meV_per_atom": 104}, "measured": ["Measured at 150 K: a = 6.730 Å, b = 14.029 Å, c = 6.231 Å and β = 116.37° (Lewis et al., Crystal Growth & Design, 2004; COD 4505326). The relaxed volume is 3.8% smaller. In the measured cell, the relaxed fractional coordinates put every atom but H within 0.10 Å of its measured place, and every H within 0.21 Å. A measured place of H is often rough, above all where it was found with X-rays, which hardly see H and put it too near the atom that it is bonded to.", "Measured: volume 10.14 Å³/atom (150 K, diffraction)."], "structure": {"cell": {"a": 6.711, "b": 13.722, "c": 6.129, "beta": 116.04}, "sites": [["C", "4e", 0.0248, 0.0744, 0.3004], ["C", "4e", 0.1444, 0.6594, 0.9729], ["C", "4e", 0.3684, 0.6455, 0.1819], ["C", "4e", 0.3704, 0.6106, 0.4139], ["H", "4e", 0.1858, 0.1235, 0.6497], ["H", "4e", 0.1811, 0.5387, 0.5516], ["H", "4e", 0.4566, 0.5907, 0.1264], ["H", "4e", 0.4636, 0.7128, 0.2143], ["O", "4e", 0.1169, 0.701, 0.7868], ["O", "4e", 0.1906, 0.0384, 0.2961], ["O", "4e", 0.465, 0.1125, 0.891], ["N", "4e", 0.033, 0.1184, 0.5044], ["N", "4e", 0.1774, 0.5713, 0.3985]], "relaxed_in": "r²SCAN+rVV10", "before_relaxation": {"source": "a measured one from the Crystallography Open Database", "space_group": "P2_1/c", "cell": {"a": 6.73, "b": 14.029, "c": 6.231, "beta": 116.37}, "sites": [["C", "4e", 0.0246, 0.0744, 0.2974], ["C", "4e", 0.1427, 0.66, 0.9812], ["C", "4e", 0.3665, 0.6464, 0.1875], ["C", "4e", 0.3701, 0.6117, 0.4156], ["H", "4e", 0.164, 0.1231, 0.623], ["H", "4e", 0.177, 0.5463, 0.522], ["H", "4e", 0.442, 0.6007, 0.14], ["H", "4e", 0.447, 0.7035, 0.216], ["O", "4e", 0.114, 0.7019, 0.7999], ["O", "4e", 0.1885, 0.0381, 0.2944], ["O", "4e", 0.4656, 0.1139, 0.8928], ["N", "4e", 0.0336, 0.1181, 0.4979], ["N", "4e", 0.178, 0.5723, 0.3998]]}}, "notes_on_the_results": {"notes": ["DFT reaches this structure both by itself and after a learned potential has taken the relaxation's first steps. No distortion of lower symmetry was looked for, except any that an order of spins or orbitals brings, so the crystal may be unstable against one.", "The strongest bonds, judged by their lengths, form separate C₄H₄O₃N₂ groups, and the shortest contact between those is H–O at 1.81 Å. Between atoms other than H it is C–O at 2.78 Å.", "Only estimates put some other structures of this formula higher, so one may still be lower. They rest partly on a stored DFT result in the DFT code's r²SCAN, shifted by a fit to the scale of the DFT code's r²SCAN+rVV10, and partly on a structure that a learned potential relaxed, and DFT didn't. The nearest are in space groups P-1 and P2_12_12_1, and are estimated to lie about 30 and 50 meV per atom higher.", "The relaxed crystal is itself among the listed phases, and the Materials Project or the COD lists a sample in its space group.", "No moments survive from a start with parallel spins.", "The band gap is direct, at a point near k = (0.04, 0, 0.42). The valence bands are as high at the zone-boundary point k = (0, 0.5, 0.5), to within 0.01 eV. Here k is in the reciprocal axes of the conventional cell."]}, "run_times": {"relaxation_and_ground_state": ["The learned potential PET-MAD, first guess at the structure, which DFT may not use (52 atoms): 36 s on 4 vCPUs (AMD EPYC).", "r²SCAN+rVV10 single point, 2 runs (52 atoms, 20 k-points, spin-polarised): 12 to 18 s each on 16 vCPUs (Intel Xeon).", "r²SCAN+rVV10 relaxation, 4 runs (52 atoms): from 11 s (12 k-points, 3 steps) to 41 s (20 k-points, 11 steps) on 16 vCPUs (Intel Xeon), summing to 97 s.", "r²SCAN+rVV10 single point with band energies, 3 runs (52 atoms, 20 k-points): from 12 s (bands at 28 k-points) to 36 s (bands at 93 k-points) on 16 vCPUs (Intel Xeon), summing to 66 s.", "Together these used 54 vCPU-minutes."]}}